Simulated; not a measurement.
{"step": "(Cp)* → CHCHCHCHCH*", "abbreviations": {"Cp": "cyclopentadienyl, C5H5"}, "face": "NiSi(111)", "about": "Part of a network of reactions for the thermal atomic layer deposition of NiSi on itself. The slab was cut from the crystal at rev-vdW-DF2's lattice (a = 5.156, b = 3.364, c = 5.600 Å), and is 8.2 Å thick, with its lowest 57% of atoms held and Ni and Si outermost. In rev-vdW-DF2 it had the lowest surface energy, by only 1 to 3%, of 39 endings of 9 low-index faces that aren't polar, each in its smallest cell, at chemical potentials midway between those of the film's equilibria with its two neighbouring solids. In rev-vdW-DF2's tests of this slab with Cl, CO and an adatom, a finer k-mesh than the energies' moved an energy of adsorption by up to 0.01 eV (0.8%), a wider cell (where the site was the same) by 0.009 eV (0.7%), and more held layers by 0.03 eV (2.3%), where the percentages are of those energies' mean size.", "method": "Plane-wave PAW DFT in our DFT code. rev-vdW-DF2 made the structures and vibrations, from starts that learned potentials proposed, and r²SCAN+rVV10, optB88-vdW and RPBE are single points on those structures. optB88-vdW is close kin to rev-vdW-DF2, so their agreement shows little, and RPBE has no dispersion, so it binds large fragments too weakly. A star marks what is adsorbed. Each fragment is alone in its cell on a clean face, where a film that grows is crowded and rough. Energies are electronic, with no zero-point energy unless they say so. The slab is Ni42Si48, with its lowest 51 atoms held, in a cell of 1.16 nm² by 25 Å, with a dipole correction. Its k-mesh is 2×2 shifted for structures and 3×3 shifted for energies, which are extrapolated from a Gaussian smearing of 0.2 eV. Each energy had a search for lower electronic states. rev-vdW-DF2's also tested for a magnet, and the other methods have spin only where it found one. Wavenumbers are with the slab held still, so by the reduced mass the stretch of a bond to one of its atoms is too low, by up to about half where that atom is much the lighter. Reactants and products are each at their lowest found, and apart, from runs that aren't among those timed here. Atoms count as bonded within 1.22 times the sum of their covalent radii plus 0.1 Å, and hollows of different stacking aren't told apart.", "search": "The learned potential PET-MAD began 18 scans and 40 guesses with the bonds half made, and refined the lowest, which it also tried at 24 other places. Another learned potential climbed from 32 copies of the lowest tops. DFT tried 2 of the lowest paths, and a lower one may exist. Moves between sites and conformers are taken to be faster than the step. One calculator jumped between all these structures, which is the likely cause of any warning on its trajectory's energy.", "known_errors": ["Against 15 barriers of small molecules on Ru, Rh, Ir and NiAl, derived from measurements (three are those of functionals that match molecular beams, one of them RPBE), the mean absolute error was 0.41 eV (46% of the mean size) in rev-vdW-DF2, 0.50 (55%) in r²SCAN+rVV10, 0.35 (39%) in optB88-vdW and 0.16 (18%) in RPBE. On average rev-vdW-DF2 put the 7 from the gas 0.56 eV (77%) too low, the 5 splittings on the surface 0.29 eV (31%) too low and the 3 recombinations 0.28 eV (22%) too high. In rev-vdW-DF2, 29 differences between them of over 0.2 eV (0.87 on average) were 58% off, and 86% had the right sign. So rev-vdW-DF2 missed our pass mark (0.2 eV and 25%, with differences under 50% off and 85% right in sign). RPBE met it. Trends between faces are barely tested. No measured case had a halogen, a precursor or a large ligand, or was on Mo or a silicide.", "A random 162 steps were searched again on PET-MAD alone, about three times as hard and from another seed. In rev-vdW-DF2 its top was over 0.1 eV lower (about 14% of a typical barrier) in 24, and that much higher in 11. Only 10 of the lower ones were converged saddles that lead to the products, and those were at most 0.5 eV lower.", "As a test of the program alone, VASP made r²SCAN+rVV10 single points on the same structures for 1099 steps of smaller fragments without spin. Its barriers differed from our DFT code's by a mean 0.004 eV (0.6% of their mean size), and by at most 0.03."], "outcome": "The top is a saddle that was converged on DFT's forces, with a negative curvature along its mode. DFT relaxations from its two sides gave the structures before and after it. Those could stop at 0.05 eV/Å, so either may be a shelf and no true minimum.", "top_above_the_reactants_eV": {"rev-vdW-DF2": 1.62, "r²SCAN+rVV10": 1.63, "optB88-vdW": 1.65, "RPBE": 1.68, "range": "0.06 eV, 4% of their mean size (0.03 eV without RPBE)"}, "reaction_energy_eV": {"rev-vdW-DF2": 0.45, "r²SCAN+rVV10": 0.36, "optB88-vdW": 0.39, "RPBE": 0.47, "range": "0.11 eV, 26% of their mean size (0.09 eV without RPBE)", "signs": "agree"}, "rates": {"about": "By transition-state theory, at kT/h over the highest in free energy of the top and the two sides, with no tunnelling, diffusion or count of equivalent paths. Where two fragments meet, a constant is per site, and is to be multiplied by both coverages. The adsorbate's atoms vibrate harmonically on a rigid slab, with imaginary modes and those under 50 cm⁻¹ raised to that, which understates the entropy of what is loosely bound.", "°C": [200, 300, 400], "forward": {"rev-vdW-DF2_zero_point_change_to_the_top_eV": -0.09, "rev-vdW-DF2_prefactor_over_the_top_at_300_°C_per_s": "8.4e+12", "log10_rate_constant_per_s": {"rev-vdW-DF2": [-3.4, -0.5, 1.6], "r²SCAN+rVV10": [-3.6, -0.6, 1.5], "optB88-vdW": [-3.7, -0.7, 1.4], "RPBE": [-4.0, -1.0, 1.1], "range": [0.6, 0.5, 0.5], "range_without_RPBE": [0.3, 0.2, 0.2]}}, "backward": {"rev-vdW-DF2_zero_point_change_to_the_top_eV": -0.04, "rev-vdW-DF2_prefactor_over_the_top_at_300_°C_per_s": "7.4e+12", "log10_rate_constant_per_s": {"rev-vdW-DF2": [0.9, 3.0, 4.5], "r²SCAN+rVV10": [-0.3, 2.1, 3.7], "optB88-vdW": [0.0, 2.3, 3.9], "RPBE": [0.5, 2.7, 4.3], "range": [1.2, 0.9, 0.8], "range_without_RPBE": [1.2, 0.9, 0.8]}}}, "in_rev-vdW-DF2": {"apart": {"(Cp)*": "C to 1 Si (×3)", "CHCHCHCHCH*": "C to 1 Si (×3); C to 1 Ni and 1 Si"}, "along_the_path": {"before": {"eV_against_the_top_on_the_structures_mesh": -1.62, "parting_C7–C9_Å": 1.51, "bonded": "C to 1 Si (×3)"}, "top": {"eV_against_the_top_on_the_structures_mesh": 0.0, "parting_C7–C9_Å": 2.28, "bonded": "C to 1 Ni; C to 1 Si (×2); C to 2 Si; C to 1 Ni and 1 Si"}, "after": {"eV_against_the_top_on_the_structures_mesh": -0.4, "parting_C7–C9_Å": 2.76, "bonded": "C to 1 Ni; C to 1 Si; C to 2 Si; C to 1 Ni and 1 Si"}}, "at_the_top": {"bonds_to_the_slab_Å": {"C1–Ni(s)": [2.26], "C3–Si(s)": [1.93], "C5–Si(s)": [2.02], "C7–Si(s)": [1.86, 2.28], "C9–Si(s)": [2.03], "C9–Ni(s)": [2.06]}, "own_bonds_Å": {"C1–C3": 1.51, "C3–C5": 1.53, "C5–C7": 1.46, "C1–C9": 1.39}, "bader_charge_e": -2.18, "bader_charges_e": {"C1": -0.09, "C3": -0.56, "C5": -0.45, "C7": -0.77, "C9": -0.56}, "work_function_eV": {"clean": 4.92, "with_it": 4.18}, "d_band_centre_of_the_bonded_atoms_when_clean_eV": -2.02, "largest_move_of_a_slab_atom_Å": 0.4, "wavenumbers_cm-1": "275i 177 217 267 297 399 457 517 580 584 706 728 758 839 850 912 923 982 1042 1084 1160 1195 1234 1281 1367 2987 3001 3036 3038 3059", "structure_Å": "C1 0.00 0.00 1.91; H2 0.84 0.09 2.61; C3 -0.85 1.22 1.67; H4 -0.68 2.02 2.41; C5 -2.32 0.84 1.59; H6 -2.92 1.24 2.41; C7 -2.60 -0.55 1.23; H8 -3.35 -1.12 1.80; C9 -0.45 -1.25 1.49; H10 -0.10 -2.17 1.96; Ni(s) 0.62 -0.65 -0.17; Si(s) -0.12 1.69 -0.05; Si(s) -3.21 1.12 -0.20; Si(s) -1.63 -1.32 -0.16"}}, "run_times": ["a search for a fragment's poses with the learned potential PET-MAD (100 atoms): 893 s on 16 vCPUs (AMD EPYC).", "a search for a step's saddles with the learned potential PET-MAD (100 atoms): 1,236 s on 16 vCPUs (AMD EPYC).", "rev-vdW-DF2 search for a saddle and its ends in our DFT code, with the learned potential PET-MAD choosing the steps (100 atoms): 703 s on 16 vCPUs (AMD EPYC).", "rev-vdW-DF2 relaxation of a slab in our DFT code (90 atoms): 40 s on 16 vCPUs (AMD EPYC).", "rev-vdW-DF2 single point on a slab in our DFT code, with a search for lower electronic states, 3 runs (90 to 100 atoms): 27 to 384 s each on 16 vCPUs (AMD EPYC).", "r²SCAN+rVV10 single point on a slab in our DFT code, with a search for lower electronic states, 2 runs (90 to 100 atoms): 126 to 164 s each on 16 vCPUs (AMD EPYC).", "optB88-vdW single point on a slab in our DFT code, with a search for lower electronic states, 2 runs (90 to 100 atoms): 44 to 69 s each on 16 vCPUs (AMD EPYC).", "RPBE single point on a slab in our DFT code, with a search for lower electronic states, 2 runs (90 to 100 atoms): 29 to 57 s each on 16 vCPUs (AMD EPYC).", "searches for saddles and their ends with a learned potential, and not DFT (100 atoms): 20 s on one shared H100.", "rev-vdW-DF2 force constants of an adsorbate by finite differences in our DFT code, 2 runs (100 atoms): 616 to 724 s each on 16 vCPUs (AMD EPYC)."]}